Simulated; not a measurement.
{"material": "amorphous Ti₈₅Zr₁₅ oxide", "nominal_atomic_percent": {"O": 66.67, "Ti": 28.33, "Zr": 5.0}, "how_its_cells_were_made": "The learned potential PET-MAD-S 1.6 cooled 6 melts of about 99 atoms (starting temperature 2900 to 3200 K) at 64 to 69 K/ps, with its pressure corrected to DFT's, to 45% of their starting temperature, and then to 300 K in a few ps. VASP, in r²SCAN+rVV10 without spin, then relaxed each glass's atoms and volume at 0 K. Springs kept the hot anions from pairing. So fast a quench leaves more disorder than a real glass has, and the composition may really crystallise or unmix.", "cell": "Number 3 of 6. One cell's values scatter about the glass's.", "atoms_in_the_cell": {"O": 66, "Ti": 28, "Zr": 5}, "structure": {"method": "A learned potential's quench, last relaxed in r²SCAN+rVV10 by our DFT code.", "cubic_cell_side_angstrom": 10.328, "positions_angstrom": {"O": [[5.36, 2.93, 9.69], [2.67, 2.12, 3.75], [2.83, 2.14, 9.21], [1.4, 0.56, 6.16], [8.11, 3.25, 2.06], [3.66, 4.48, 8.22], [7.58, 9.68, 0.05], [5.57, 3.14, 6.61], [8.7, 2.57, 7.14], [7.6, 8.28, 4.77], [3.22, 8.52, 7.33], [5.46, 6.5, 8.23], [8.58, 9.84, 8.06], [6.96, 2.72, 4.55], [3.85, 5.88, 6.21], [7.36, 6.01, 3.07], [10.29, 8.84, 5.61], [4.42, 3.82, 4.22], [8.57, 7.24, 9.83], [4.43, 5.24, 0.37], [3.82, 1.1, 7.24], [1.72, 5.43, 2.95], [10.06, 0.46, 0.5], [7.15, 5.25, 10.32], [5.1, 1.39, 3.31], [8.65, 4.59, 5.12], [6.99, 10.08, 3.04], [6.33, 0.92, 8.12], [1.78, 5.27, 0.04], [1.48, 6.49, 7.61], [9.74, 5.74, 1.72], [3.6, 7.7, 9.94], [5.88, 0.37, 5.49], [2.04, 7.66, 5.0], [0.37, 3.07, 2.34], [8.86, 6.7, 6.82], [4.74, 0.02, 10.26], [0.76, 10.11, 3.62], [4.51, 6.21, 3.05], [2.2, 0.61, 1.48], [4.82, 8.05, 4.88], [8.87, 8.29, 2.0], [0.4, 1.25, 8.26], [9.72, 6.72, 4.35], [0.24, 2.82, 4.8], [1.14, 3.61, 7.81], [8.34, 2.71, 9.93], [6.16, 8.61, 7.2], [6.29, 7.58, 0.95], [8.61, 0.29, 5.65], [0.88, 7.87, 0.1], [7.1, 4.7, 7.63], [1.03, 5.28, 5.49], [9.04, 1.1, 2.91], [9.56, 4.87, 8.82], [6.28, 5.55, 5.39], [4.7, 9.25, 2.26], [0.46, 2.77, 10.27], [3.5, 10.21, 4.63], [2.31, 7.74, 2.25], [3.08, 3.09, 1.2], [0.4, 8.77, 8.04], [2.19, 9.88, 9.49], [5.71, 3.78, 2.11], [6.61, 1.48, 1.2], [2.8, 3.1, 6.12]], "Ti": [[9.95, 10.29, 6.9], [9.77, 3.02, 8.62], [6.75, 3.48, 0.48], [2.19, 4.83, 6.86], [5.18, 6.7, 10.08], [5.18, 4.86, 7.18], [5.72, 5.05, 3.57], [7.18, 1.79, 3.01], [1.86, 9.53, 4.97], [4.04, 2.79, 2.67], [0.86, 1.78, 3.55], [0.27, 7.01, 6.13], [3.14, 4.1, 10.04], [7.56, 3.52, 6.14], [4.66, 7.67, 6.67], [2.1, 1.92, 7.38], [2.85, 6.68, 3.63], [9.41, 2.21, 1.14], [6.26, 9.99, 1.11], [5.25, 9.61, 4.04], [1.99, 8.08, 8.67], [1.05, 6.37, 1.25], [8.0, 6.8, 1.42], [7.03, 10.13, 6.9], [7.92, 6.54, 4.98], [4.79, 1.34, 8.92], [8.21, 5.89, 8.57], [1.49, 1.13, 10.23]], "Zr": [[10.2, 4.62, 3.78], [9.42, 9.08, 9.85], [8.99, 9.45, 3.77], [3.13, 9.23, 0.98], [4.43, 1.95, 5.35]]}}, "density": {"method": "The volume that VASP's r²SCAN+rVV10 gave after the learned potential's quench.", "known_error": "It was 4% from the measured density (root mean square) in 45 oxide glasses and dense films.", "g_per_cm3": 4.3}, "thermal_conductivity": {"method": "Calculated by the harmonic theory of Allen and Feldman, in r²SCAN+rVV10 without spin, by our plane-wave PAW DFT code. That relaxed the cell's atoms again at its volume, to 0.003 eV/Å, and found its force constants by perturbation theory, at 500 eV and Γ. They were interpolated to 4×4×4 wavevectors, with the long-ranged forces of the Born charges. A mode's diffusivity sums its couplings to the others by the heat flux, and we gave that sum's delta function a Gaussian's standard deviation of 1.2 meV, which is four spacings of the lower half of the modes. The modes have Bose–Einstein statistics, and the structure is frozen at every temperature. Anharmonicity, the long free paths of sound waves, any electrons' heat and a film's interfaces are left out.", "known_error": "It usually reads low, and it failed its check on films. For about 55 bulk oxide glasses at room temperature, it gave a median 0.8 of the measured value, and 0.65 to 1.1 for eight in ten. About a quarter of those were measured as diffusivities, which we multiplied by our own heat capacities. For 19 oxide and nitride films the median was 0.8 too, but that range was 0.5 to 1.6, and it predicted the changes between one laboratory's films no better than assuming none. In–Zn and In–Ga–Zn oxides read 0.45 to 0.75, and no oxide of Hf or Zr could be checked. Other temperatures are nearly unchecked, and the cold values can be much lower still, as Si₃N₄'s was at 100 K.", "cautions": ["Some of these results are doubtful; see the notes after them."], "at_300_k_w_per_m_k": 1.19, "along_x_y_and_z_at_300_k_w_per_m_k": [1.28, 1.14, 1.15], "by_temperature_w_per_m_k": {"100 K": 0.537, "150 K": 0.785, "200 K": 0.966, "250 K": 1.1, "300 K": 1.19, "400 K": 1.31, "500 K": 1.37, "600 K": 1.41}, "notes_on_the_results": {"cautions": ["In this cell, some interpolated modes away from Γ are imaginary, and are left out."]}}, "dielectric_response": {"method": "Perturbation theory in r²SCAN+rVV10 by our DFT code, on a shifted 2×2×2 mesh, with the ions' part from the harmonic modes at Γ. One soft mode can dominate that part in a cell.", "known_error": "These weren't themselves checked against measurements. In 356 oxide cells both constants were a median 2% above those of a method in VASP, whose static constant erred by about 25% against measured oxides. That one was 1.6 to 1.8 times too high for five of nine films with much La or Zr, and only 0.4 to 0.6 of the four highest measured constants, those of Nb₂O₅, SrTa₂O₆, LaLuO₃ and a bismuth borate.", "electronic_dielectric_constant": 5.63, "static_dielectric_constant": 34.2, "mean_born_charges_e": {"O": -2.68, "Ti": 5.3, "Zr": 5.72}}, "run_times": ["r²SCAN+rVV10 relaxation, perturbation theory with a field and Allen–Feldman sums in our DFT code (99 atoms): 461 s on 16 vCPUs (AMD EPYC)."]}